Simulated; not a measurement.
{"formula": "SrNH", "space_group": "Pnma", "property": "point defect", "of": {"defect": "Y on Sr's site"}, "method": {"name": "r²SCAN supercell at one k-point, searched from several starting structures in PBEsol, corrected for its size, and set against HSE06's band edges", "program": "VASP 6.6.1, with our DFT code for the band edges and the permittivity, and pydefect 0.10.1 for the correction"}, "notes": ["Charges from +1 to −1 were calculated, in a supercell of 72 atoms whose images lie 10.2 Å apart. There, at one mean-value k-point, away from Γ, VASP relaxed ten defect structures with PBEsol, and then, with r²SCAN, the best at each charge that the defect held. A relaxation stops, often at its first step in the second functional, once it is predicted to gain under 4 meV more in the first or 8 meV in the second, and that gain is counted. One that runs out of steps may have up to 50 meV left. The size correction (after Kumagai and Oba) uses a static permittivity of 18 to 45 by axis.", "Only the nearest neighbours are listed, so longer bonds may be left out. Where Y has a partly filled d shell, its levels are less sure, since r²SCAN misplaces such a shell. HSE06 often makes so wide a gap too narrow, by a few tenths of an eV or, in the widest, by over 2 eV, so levels may lie further from one edge or both than is given, and one just inside the true gap may be missed. The edges' error also passes into the formation energies of charged states, and of those with a shallow or localised carrier.", "The remaining notes are on the crystal's structure and ground state.", "The gap in r²SCAN is typically 20 to 30% too narrow, by our tests."], "caution": "Some of these results are doubtful; see the notes after them.", "structure": {"cell": {"a": 7.535, "b": 3.945, "c": 5.6}, "sites": [["Sr", "4c", 0.1472, 0.25, 0.1918], ["N", "4c", 0.1156, 0.25, 0.7371], ["H", "4c", 0.018, 0.25, 0.6084]], "relaxed_in": "r²SCAN", "starting_structure": "a calculated one from the Materials Project"}, "values": {"host_band_gap_eV": 3.17, "stable_charges": [1, 0], "further_charges_may_be_stable": true, "transition_levels": [{"charges": "+1/0", "above_valence_band_eV": null, "below_conduction_band_eV": null}], "formation_energy_with_fermi_level_at_valence_band_top_eV": {"+1": -0.9, "0": null}, "formation_energy_with_fermi_level_in_mid_gap_eV": 0.68, "growth_for_these_energies": {"favours_the_defect": "most", "chemical_potentials_from_elements_at_0_K_eV": {"Y": -2.89, "Sr": -0.72}, "in_equilibrium_with": ["H₂ gas at 1000 K and 1 bar", "solid YN from the Materials Project"]}}, "ground_state": {"method": "r²SCAN", "program": "our DFT code", "energy_above_hull_meV_per_atom": 0, "magnetic_order": "none"}, "notes_on_the_results": {"notes": ["Aligned by the mean electrostatic potential, HSE06's valence-band top lies 0.55 eV below r²SCAN's, and its conduction-band bottom 0.23 eV above r²SCAN's, whose gap is 2.38 eV with the supercell's settings. Unless it is said below, a deep level stays put while those edges move, so its depth changes by that edge's shift.", "The level (+1/0) isn't settled: at a charge of 0, the search for a trapped electron found only one that has at most a quarter of its orbital on any one atom, and whose depth this method can't give. It isn't known whether the defect can turn negative.", "At a charge of +1, it has 6 N at 2.23 to 2.98 Å and 3 H at 2.55 to 2.62 Å, where Sr had 3 H at 2.53 to 2.59 Å and 6 N at 2.56 to 3.06 Å.", "At a charge of −1 the extra electrons spread widely from each of the search's usual starting structures that settled in PBEsol, whose conduction band lies too low. So four distorted starting structures were relaxed again at a k-point where that band lies 0.48 eV higher. None gave a settled structure with those electrons localised in the gap. A DX centre isn't ruled out.", "These further numbers aren't settled. At a charge of 0 the search for a trapped electron found one that is bound by 0.10 eV, but only 11% of it lies on its leading atom. The distortion that traps the electron costs 0.71 eV, so that its light would peak at 2.36 eV.", "These numbers aren't settled, and are only for information. With the Fermi level at the valence-band top, the formation energy came out at 2.26 eV or less at a charge of 0. A bound isn't a run's energy, but that of the next charge with a weakly bound carrier added.", "H₂ and N₂ are taken as no richer than at 1000 K and 1 bar, and all else is at 0 K. With the Fermi level less than 0.90 eV above the valence-band top its energy is below zero, so it would form until it had pushed the Fermi level back.", "The remaining notes are on the crystal's structure and ground state.", "Learned potentials relaxed some other structures of this formula and put them higher, and DFT didn't calculate them, so one may still be lower."], "on_the_method": {"known_error": "Twenty donors' levels were 0.15 eV from measured ones on average, but the seven deeper than 0.1 eV were 0.4 off and the worst 1.4; formation energies were 0.5 eV off for Schottky and Frenkel pairs, nearly all in halides, and a like calculation of neutral oxygen vacancies was 0.8 eV off."}}, "run_times": {"this_property": ["Our DFT code, r²SCAN single point (12 atoms, 48 k-points): 6 s on 4 vCPUs (Intel Xeon).", "Our DFT code, HSE06 single point with band energies (12 atoms, 64 k-points, bands at 1 k-point): 32 s on 16 vCPUs (AMD EPYC).", "Our DFT code, r²SCAN single point with band energies (12 atoms, 108 k-points, bands at 4 k-points): 8 s on 4 vCPUs (Intel Xeon).", "Our DFT code, r²SCAN DFPT Γ-point phonons, permittivity and Born charges with their ground state (12 atoms, 96 k-points, further k-points of its own for the field's response): 24 s on 16 vCPUs (AMD EPYC).", "pydefect, finite-size charge corrections, 13 runs: 2 to 6 s each on 4 vCPUs, summing to 38 s.", "Its runs, timed or not, include those on the perfect crystal, and any on an element, but not those behind its hull of competing phases."]}}